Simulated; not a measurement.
{"material": "amorphous SiO₂/largely crystalline HfO₂ with an oxide layer of 75% Nb and 25% Ta", "family": "dipole layers between amorphous silica and largely crystalline hafnia", "design": {"dopant": "Ta", "codopant": "Nb", "share": 75}, "added_cations_1e14_per_cm2": {"Nb": 5.44, "Ta": 1.81}, "method": "Learned potentials made this structure. NEP89 quenched the two films, and PET-MAD relaxed them, and then, with every mass set to 25 u, melted the middle of the stack at 5000 K, held it at 3200 K for 4.5 ps, cooled it to 1400 K in 9 ps and then to 100 K, and relaxed it. r²SCAN at 500 eV (PAW, Γ point, dipole correction) then relaxed it for up to 12 steps, towards 0.12 eV/Å. Atoms tagged 0 stayed where the potentials put them, and those tagged 2 moved as one body. The undoped stacks' and crystalline oxides' values were calculated beforehand in the DFT code, with the same PAW files. A threshold shift is the vacuum step of a blank, which is the same stack with a layer of HfO₂, less this stack's.", "check_against_measurements": "This method missed its check: for six elements, differences between mean shifts were 0.32 V off, where 0.25 was allowed and predicting no change gives 0.44. That supports a large change's direction, and not its size. The other quantities are unchecked. No measured shift was compared for Nb.", "limits": "There is no silicon channel, gate metal or fixed charge, and the layer was put at the interface by hand. The potentials have no explicit long-range electrostatics. PET-MAD's energies favour large dipoles more than r²SCAN's do, so it probably exaggerates differences between layers. The slab's free faces can set its gap. The melt's height is fixed by an assumed volume for each oxide, which the added thickness mostly repeats.", "note": "This is one small glass. Its step scatters from glass to glass by 0.6 to 1.2 V, depending on the layer, so only the mean of many is a prediction. A state's shares are as the DFT code divides it among the atoms, and another division would give other shares.", "zero_of_the_shifts": "The blank only adds HfO₂ to HfO₂, which should shift nothing, yet its vacuum step lies 0.26 ± 0.05 V from that of the stack with no layer, for an unknown cause. So the zero of these shifts is unsure by about that much, and those from the blank were mostly more negative than the measured ones.", "threshold_shift_of_all_cells_V": {"mean": -0.292, "standard_error": 0.065, "cells": 128, "mean_from_the_stack_with_no_layer": -0.027}, "r2SCAN": {"vacuum_step_hafnia_less_silica_eV": 1.122, "slab_gap_eV": 2.179, "highest_filled_state_shares": {"O": 0.95, "Si": 0.0, "Hf": 0.05, "Nb": 0.0, "Ta": 0.0}, "lowest_empty_state_shares": {"O": 0.54, "Si": 0.46, "Hf": 0.0, "Nb": 0.0, "Ta": 0.0}, "threshold_shift_V": -2.71, "largest_force_left_eV_per_angstrom": 0.086, "dopants": {"Nb": {"effective_coordination_number": 4.54, "oxygen_bond_angstrom": 1.908, "share_of_its_oxygens_on_Si": 0.3, "share_of_its_oxygens_on_Hf": 0.44}, "Ta": {"effective_coordination_number": 5.45, "oxygen_bond_angstrom": 1.952, "share_of_its_oxygens_on_Si": 0.33, "share_of_its_oxygens_on_Hf": 0.33}}, "Si_O_Si_bridges": 40, "oxygens_on_one_Si": 14, "O_O_bonds": 0}, "structure_from_the_learned_potentials": {"cell_angstrom": [10.5, 10.5, 30.0], "elements": "O Si O O Si O O O O O O O Si Si O O Si Si O O Si O O O O O O Si Si O Si Si O Si Si Si O Si O O O Si Si O O O O O Si Si O O Si Si O O O O O O Si O O O O Si O O O O Si O O O O Hf O O Hf O O O O O O O Hf O O O O O O Hf O O O O Hf O O O Hf Hf O O Hf Hf O O O O O O O O Hf O Hf O Hf Hf O Hf O Hf O Hf O Hf Hf O Hf O O Hf O Hf Hf O O Hf O Hf Nb O Nb O O O O O Nb O O O Nb O O Nb O O O O O O Nb O Ta O Ta O", "tags": "1110101000100111000001001001111110110001010111110001001000010100101100101222221122111122212121221122121111222111111212221222212121112121222112111111111111111111111111111111", "positions_angstrom": [[6.538, 5.243, 12.105], [4.522, 8.755, 12.035], [1.944, 0.754, 13.631], [10.174, 3.996, 5.328], [7.575, 1.874, 11.866], [6.128, 1.006, 5.806], [4.828, 2.317, 9.652], [4.032, 7.667, 8.43], [0.287, 7.834, 7.644], [8.171, 8.088, 7.994], [6.19, 9.147, 18.989], [9.475, 1.37, 5.72], [5.433, 10.312, 6.701], [4.434, 3.776, 9.262], [9.889, 8.743, 9.946], [0.554, 0.439, 17.216], [9.619, 8.668, 8.394], [2.504, 10.096, 6.962], [2.319, 4.42, 5.707], [2.261, 8.677, 6.16], [0.765, 8.012, 6.1], [6.837, 6.869, 10.048], [1.303, 0.606, 6.589], [10.314, 9.224, 5.489], [0.001, 6.863, 11.513], [5.412, 8.695, 6.383], [7.575, 3.194, 5.63], [3.43, 3.914, 14.746], [4.233, 1.222, 16.232], [4.876, 5.051, 10.084], [5.785, 6.117, 11.02], [1.293, 2.203, 13.391], [10.338, 4.099, 9.89], [4.936, 7.294, 7.126], [6.213, 4.149, 13.265], [10.217, 3.501, 11.405], [6.409, 2.52, 7.933], [6.594, 1.3, 8.994], [6.242, 6.45, 7.573], [1.127, 7.384, 14.111], [8.523, 5.543, 8.552], [0.571, 8.256, 10.948], [10.264, 0.127, 6.373], [7.32, 1.159, 10.351], [8.478, 1.135, 16.651], [5.599, 1.126, 17.203], [10.335, 4.551, 12.614], [3.259, 8.802, 13.007], [9.132, 2.937, 6.037], [0.816, 5.0, 5.961], [6.099, 10.469, 8.183], [1.97, 7.896, 10.173], [6.217, 2.586, 6.307], [9.75, 4.507, 8.426], [2.803, 5.215, 15.482], [9.269, 3.171, 7.641], [0.504, 5.069, 7.559], [4.152, 6.164, 6.249], [0.719, 6.55, 5.396], [4.177, 9.327, 10.536], [3.755, 4.588, 6.48], [4.736, 4.314, 13.861], [2.544, 9.824, 8.554], [3.454, 4.271, 8.043], [5.716, 9.596, 12.704], [7.463, 6.754, 8.566], [6.312, 2.741, 12.407], [8.741, 2.874, 11.478], [3.888, 0.28, 6.56], [4.923, 3.544, 5.981], [3.194, 8.65, 9.448], [9.679, 10.195, 7.836], [3.712, 9.334, 18.899], [2.76, 2.398, 22.652], [0.034, 2.39, 22.846], [4.164, 7.64, 23.142], [2.792, 0.641, 24.603], [8.044, 0.642, 24.603], [2.861, 2.382, 20.586], [8.02, 6.897, 16.64], [0.028, 5.887, 22.851], [8.038, 4.141, 24.617], [9.568, 2.515, 19.136], [4.226, 2.438, 19.084], [4.013, 0.732, 21.002], [3.905, 7.336, 20.8], [9.411, 4.137, 23.142], [2.788, 4.139, 24.612], [0.353, 0.635, 24.661], [1.455, 1.274, 19.826], [2.751, 5.884, 22.654], [6.714, 4.212, 20.698], [8.001, 5.884, 22.656], [10.143, 7.679, 19.111], [8.01, 2.4, 22.656], [0.034, 9.385, 22.843], [6.972, 2.673, 18.738], [6.254, 6.113, 19.123], [1.501, 2.389, 24.234], [8.04, 7.638, 24.607], [0.864, 9.26, 19.233], [5.599, 7.644, 24.672], [7.118, 8.612, 17.154], [10.331, 0.569, 19.202], [6.715, 7.597, 21.052], [9.177, 4.192, 21.044], [4.164, 4.141, 23.141], [6.752, 2.393, 24.239], [5.28, 9.389, 22.85], [8.501, 3.934, 16.688], [9.146, 0.558, 20.903], [8.916, 5.904, 19.115], [0.985, 4.861, 17.65], [4.027, 4.154, 21.032], [9.163, 7.742, 20.952], [0.349, 7.638, 24.666], [5.337, 4.182, 19.099], [5.604, 0.641, 24.664], [9.416, 7.636, 23.139], [5.597, 4.141, 24.67], [7.621, 9.369, 20.552], [4.17, 0.643, 23.138], [2.788, 7.638, 24.609], [6.748, 5.89, 24.242], [5.285, 2.394, 22.849], [7.948, 2.437, 20.498], [5.277, 5.892, 22.855], [4.579, 7.462, 18.766], [2.758, 9.388, 22.653], [10.402, 4.4, 19.4], [2.716, 5.753, 20.576], [7.295, 4.477, 14.413], [1.5, 9.385, 24.234], [10.213, 9.882, 14.703], [8.01, 9.388, 22.654], [4.934, 0.444, 19.225], [0.346, 4.136, 24.668], [9.421, 0.637, 23.136], [6.75, 9.39, 24.236], [0.922, 6.348, 19.882], [8.702, 9.24, 18.728], [1.496, 5.885, 24.238], [3.784, 5.492, 18.847], [2.151, 9.405, 17.592], [8.484, 5.476, 15.575], [3.759, 2.698, 15.766], [1.519, 6.199, 16.569], [4.589, 0.349, 14.893], [2.232, 9.217, 15.615], [8.628, 6.7, 13.878], [6.651, 0.711, 20.429], [4.848, 7.177, 11.746], [6.369, 0.194, 14.193], [5.436, 7.79, 16.96], [3.182, 0.619, 17.262], [1.501, 3.944, 20.445], [10.03, 0.87, 15.698], [10.356, 5.459, 15.283], [0.076, 2.278, 14.519], [7.58, 6.016, 20.574], [2.336, 3.393, 13.669], [5.746, 4.036, 17.047], [7.827, 0.726, 12.934], [0.802, 2.367, 11.825], [2.759, 7.358, 17.528], [0.268, 7.562, 17.147], [10.314, 6.318, 13.323], [0.715, 9.308, 12.117], [6.989, 2.688, 16.78], [7.154, 9.569, 15.381], [1.667, 9.357, 13.862], [6.615, 1.963, 15.009]]}, "structure_after_r2SCAN": {"cell_angstrom": [10.5, 10.5, 30.0], "elements": "O Si O O Si O O O O O O O Si Si O O Si Si O O Si O O O O O O Si Si O Si Si O Si Si Si O Si O O O Si Si O O O O O Si Si O O Si Si O O O O O O Si O O O O Si O O O O Si O O O O Hf O O Hf O O O O O O O Hf O O O O O O Hf O O O O Hf O O O Hf Hf O O Hf Hf O O O O O O O O Hf O Hf O Hf Hf O Hf O Hf O Hf O Hf Hf O Hf O O Hf O Hf Hf O O Hf O Hf Nb O Nb O O O O O Nb O O O Nb O O Nb O O O O O O Nb O Ta O Ta O", "tags": "1110101000100111000001001001111110110001010111110001001000010100101100101222221122111122212121221122121111222111111212221222212121112121222112111111111111111111111111111111", "positions_angstrom": [[6.659, 5.139, 12.079], [4.623, 8.593, 11.982], [2.116, 0.546, 13.586], [10.174, 3.996, 5.328], [7.718, 1.729, 11.835], [6.128, 1.006, 5.806], [4.855, 2.204, 9.603], [4.032, 7.667, 8.43], [0.287, 7.834, 7.644], [8.171, 8.088, 7.994], [6.462, 8.764, 18.967], [9.475, 1.37, 5.72], [5.433, 10.312, 6.701], [4.465, 3.682, 9.224], [9.893, 8.74, 9.939], [0.735, 0.098, 17.186], [9.619, 8.668, 8.394], [2.504, 10.096, 6.962], [2.319, 4.42, 5.707], [2.261, 8.677, 6.16], [0.765, 8.012, 6.1], [6.878, 6.834, 10.056], [1.303, 0.606, 6.589], [10.314, 9.224, 5.489], [-0.098, 6.789, 11.444], [5.412, 8.695, 6.383], [7.575, 3.194, 5.63], [3.642, 3.617, 14.655], [4.417, 0.891, 16.14], [5.032, 4.91, 10.022], [5.869, 5.991, 11.004], [1.468, 1.991, 13.315], [10.37, 3.995, 9.847], [4.936, 7.294, 7.126], [6.405, 3.994, 13.222], [10.378, 3.326, 11.35], [6.409, 2.52, 7.933], [6.594, 1.3, 8.994], [6.242, 6.45, 7.573], [1.242, 7.212, 13.852], [8.523, 5.543, 8.552], [0.554, 8.168, 10.928], [10.264, 0.127, 6.373], [7.433, 1.14, 10.274], [8.681, 0.824, 16.601], [5.771, 0.772, 17.125], [10.66, 4.398, 12.501], [3.394, 8.641, 12.979], [9.132, 2.937, 6.037], [0.816, 5.0, 5.961], [6.099, 10.469, 8.183], [1.938, 7.819, 10.105], [6.217, 2.586, 6.307], [9.75, 4.507, 8.426], [2.972, 4.881, 15.412], [9.269, 3.171, 7.641], [0.504, 5.069, 7.559], [4.152, 6.164, 6.249], [0.719, 6.55, 5.396], [4.189, 9.238, 10.533], [3.755, 4.588, 6.48], [4.941, 4.136, 13.84], [2.544, 9.824, 8.554], [3.454, 4.271, 8.043], [5.896, 9.337, 12.599], [7.463, 6.754, 8.566], [6.457, 2.606, 12.336], [8.902, 2.74, 11.536], [3.888, 0.28, 6.56], [4.923, 3.544, 5.981], [3.169, 8.621, 9.45], [9.679, 10.195, 7.836], [4.011, 9.012, 18.756], [3.032, 1.98, 22.619], [0.306, 1.972, 22.814], [4.436, 7.222, 23.109], [3.064, 0.223, 24.57], [8.316, 0.224, 24.57], [3.115, 1.969, 20.555], [8.312, 6.578, 16.667], [0.3, 5.468, 22.818], [8.31, 3.723, 24.585], [9.804, 2.108, 19.101], [4.452, 2.034, 19.036], [4.285, 0.324, 20.954], [4.152, 6.953, 20.722], [9.683, 3.719, 23.11], [3.06, 3.72, 24.58], [0.626, 0.217, 24.629], [1.716, 0.864, 19.783], [3.024, 5.466, 22.622], [6.977, 3.792, 20.671], [8.274, 5.466, 22.624], [10.388, 7.269, 19.079], [8.283, 1.982, 22.624], [0.307, 8.967, 22.81], [7.187, 2.254, 18.691], [6.495, 5.698, 19.107], [1.774, 1.971, 24.202], [8.313, 7.22, 24.575], [1.12, 8.85, 19.153], [5.872, 7.226, 24.639], [7.371, 8.295, 17.11], [10.584, 0.16, 19.186], [6.984, 7.182, 21.019], [9.436, 3.786, 21.013], [4.436, 3.723, 23.109], [7.025, 1.974, 24.206], [5.553, 8.971, 22.817], [8.696, 3.592, 16.608], [9.413, 0.142, 20.877], [9.173, 5.481, 19.084], [1.205, 4.382, 17.606], [4.298, 3.752, 20.982], [9.428, 7.324, 20.91], [0.622, 7.22, 24.634], [5.567, 3.792, 19.1], [5.876, 0.223, 24.632], [9.688, 7.218, 23.106], [5.869, 3.723, 24.638], [7.89, 8.953, 20.535], [4.442, 0.225, 23.105], [3.061, 7.22, 24.577], [7.02, 5.472, 24.209], [5.557, 1.975, 22.816], [8.199, 2.03, 20.465], [5.55, 5.474, 22.823], [4.831, 7.082, 18.718], [3.031, 8.97, 22.621], [10.658, 3.978, 19.391], [2.974, 5.354, 20.547], [7.535, 4.196, 14.336], [1.773, 8.967, 24.202], [10.384, 9.715, 14.651], [8.283, 8.97, 22.622], [5.24, 0.083, 19.214], [0.619, 3.718, 24.636], [9.693, 0.219, 23.104], [7.023, 8.972, 24.204], [1.184, 5.942, 19.824], [8.966, 8.842, 18.701], [1.769, 5.467, 24.206], [4.011, 5.106, 18.799], [2.396, 9.054, 17.534], [8.723, 5.174, 15.559], [3.983, 2.377, 15.636], [1.76, 5.781, 16.616], [4.797, 0.005, 14.81], [2.322, 8.849, 15.551], [8.754, 6.444, 13.905], [6.932, 0.312, 20.419], [4.843, 7.003, 11.659], [6.577, -0.126, 14.14], [5.728, 7.417, 16.917], [3.293, 0.296, 17.077], [1.768, 3.541, 20.413], [10.258, 0.671, 15.692], [10.58, 5.206, 15.207], [0.291, 2.091, 14.473], [7.85, 5.6, 20.55], [2.594, 3.125, 13.518], [5.944, 3.687, 17.022], [7.95, 0.509, 12.816], [0.937, 2.151, 11.748], [3.016, 7.002, 17.485], [0.498, 7.122, 17.107], [10.414, 6.126, 13.241], [0.801, 9.219, 12.074], [7.171, 2.344, 16.739], [7.373, 9.229, 15.304], [1.788, 9.155, 13.814], [6.814, 1.632, 14.948]]}, "run_times": ["melt and quench of 2 cells with the learned potential PET-MAD, 64 runs (172 atoms): 2,526 to 6,703 s each on 4 vCPUs (AMD EPYC, Intel Xeon).", "r²SCAN relaxation, 128 runs (172 atoms): 105 to 1,336 s each on 16 vCPUs (AMD EPYC, Intel Xeon).", "HSE06 single point, 4 runs (172 atoms): 536 to 884 s each on 16 vCPUs (AMD EPYC)."]}